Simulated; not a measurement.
{"formula": "BaHfP2", "space_group": "R-3m", "property": "band gap", "method": {"name": "HSE06, without phonons or spin–orbit coupling, but for the values that name the coupling", "program": "dft", "known_error": "In our tests HSE06 closed several narrow gaps, of up to 0.3 eV, and an optical one of 0.75 eV. A zero can also be false where the real crystal has a lower symmetry."}, "structure": {"cell": {"a": 3.966, "c": 21.653}, "sites": [["Ba", "3a", 0, 0, 0], ["Hf", "3b", 0, 0, 0.5], ["P", "6c", 0, 0, 0.2315]], "relaxed_in": "r²SCAN", "starting_structure": "a calculated one from the Alexandria database"}, "values": {"band_gap_eV": 0.0, "band_gap_with_spin_orbit_eV": 0.0}, "ground_state": {"method": "r²SCAN", "program": "dft", "energy_above_hull_meV_per_atom": 17, "band_gap_eV": 0.0, "band_gap_with_spin_orbit_eV": 0.0, "magnetic_order": "none"}, "notes_on_the_results": {"notes": ["The valence and conduction bands overlap, by at least 0.48 eV.", "When HSE06 is made self-consistent with spin–orbit coupling, any gap is still under 0.05 eV."]}, "run_times": {"this_property": ["HSE06 single point with band energies (4 atoms, 196 k-points, bands at 1 k-point): 12 s on 16 vCPUs (Intel Xeon).", "HSE06+SOC single point with band energies (4 atoms, 196 k-points, bands at 1 k-point): 85 s on 16 vCPUs (Intel Xeon).", "Together these used 26 vCPU-minutes."]}}